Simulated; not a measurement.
{"formula": "Rb3Ce3USe8", "space_group": "R-3m", "property": "relaxed structure and formation energy", "method": {"name": "r²SCAN+rVV10", "program": "dft", "known_error": "On compounds of Pa to Cm in our tests, with or without rVV10, it missed over 50 measured formation enthalpies by 0.07 to 0.08 eV per atom and 147 volumes by 2.2% on average. Its competing phases and elements may have used any of our builds. Put on one zero, their energies agreed within 0.13 meV per atom in nine of ten, but about one magnetic run in fifty ended in another state."}, "notes": ["A learned potential took the relaxation's first steps, and DFT finished it. No distortion of lower symmetry was looked for, except any that an order of spins or orbitals brings, so the crystal may be unstable against one.", "In our tests the cohesive energies of Th to Cm missed by up to 1 eV per atom.", "A label such as Se1 counts that element's sites, in the structure's order.", "The formation energy is relative to bcc Rb, fcc Ce, α-U and trigonal Se.", "r²SCAN leaves the 4f electron of trivalent Ce at the Fermi level, which can make an insulator a metal. A partly filled 4f shell has several states in r²SCAN, and a calculation can end in one that is up to 0.1 eV per atom above the lowest.", "A partly filled 5f shell has several states in r²SCAN, and a calculation can end in one that is up to 0.1 eV per atom above the lowest, with another gap and another ranking of the magnetic orders.", "The moments on uranium are the spins alone, without the orbital moment, which opposes the spin and is usually as large or larger. The real moments on uranium, and their order, may be quite different, or they may vanish.", "Uranium has no stable isotope, so this crystal is radioactive.", "r²SCAN+rVV10 can choose the wrong magnetic order, or give one to a crystal that really has none.", "The moment on Ce is the spin alone, without the orbital moment, which opposes the spin and is usually larger."], "caution": "Some of these results are doubtful; see the notes after them.", "structure": {"cell": {"a": 8.676, "c": 23.89}, "sites": [["Rb", "9d", 0.5, 0, 0.5], ["Ce", "9e", 0.5, 0, 0], ["U", "3a", 0, 0, 0], ["Se", "6c", 0, 0, 0.2659], ["Se", "18h", 0.1603, 0.8397, 0.0649]], "relaxed_in": "r²SCAN+rVV10", "before_relaxation": {"source": "a calculated one from the Alexandria database", "space_group": "R-3m", "cell": {"a": 8.668, "c": 24.327}, "sites": [["Rb", "9d", 0.5, 0, 0.5], ["Ce", "9e", 0.5, 0, 0], ["U", "3a", 0, 0, 0], ["Se", "6c", 0, 0, 0.267], ["Se", "18h", 0.1622, 0.8378, 0.0637]]}}, "values": {"formation_energy_eV_per_atom": -1.908, "cohesive_energy_eV_per_atom": 4.78, "band_gap_eV": 0.28, "gap_is_direct": true, "least_direct_gap_eV": 0.28, "density_g_per_cm3": 4.95, "volume_Å3_per_atom": 34.61, "magnetic_order": "ferromagnetic", "kind_of_order_is_decided_in_this_method": false, "net_moment_μB_per_formula_unit": 5.0, "dimensions_of_bonding": 3, "is_polar": false, "nearest_neighbours_Å": {"U–Se": 2.87, "Ce–Se": 2.98, "Rb–Se": 3.45}, "neighbours": {"Rb": "6 Se (2 at 3.45 and 4 at 3.46 Å) [RbSe₆ octahedron, angles 74 to 106°]", "Ce": "6 Se (2 at 2.98 and 4 at 2.99 Å) [CeSe₆ octahedron, angles 82 to 98°]", "U": "6 Se at 2.87 Å [USe₆ octahedron, angles 87 to 93°]", "Se1": "3 Ce at 2.98 Å and 3 Rb at 3.45 Å", "Se2": "1 U at 2.87 Å, 2 Ce at 2.99 Å and 2 Rb at 3.46 Å"}}, "notes_on_the_results": {"notes": ["Another state ties with parallel spins, which are shown by convention.", "Through its 6 Se, Ce shares edges with 4 Ce and 2 U. Through its 6 Se, U shares edges with 6 Ce. That count leaves out Rb.", "No energy above the hull was calculated in this method.", "The magnetic order is undecided, since the lowest states are too close to rank with confidence.", "An order of the f orbitals strains the crystal by up to 0.2%, which is averaged out in the structure that is given.", "The band gap is direct, at a point near k = (0.25, 0.31, 1.33). Both edges of the gap belong to the majority spin. The valence bands are as high at the zone-boundary point k = (0, 0.5, 1), to within 0.01 eV. r²SCAN puts the filled 5f levels of uranium too high and the empty ones too low, so the real gap may be much wider than r²SCAN's. Here k is in the reciprocal axes of the conventional cell.", "The f electrons can settle in several states here, and a plain start needn't reach the lowest. So after a first relaxation and search of the magnetic orders, the DFT code searched for it, on coarse settings and with no symmetry imposed. The r²SCAN+rVV10 structure and order were then found again, starting from that search's orbitals, which may have less symmetry than the structure that is given. A lower state may still exist, as in a larger cell. Each search of the orbitals was also tried with a negligible U, of 10⁻⁶ eV, which can change where it ends. The crystal isn't compared with competing phases, since their orbitals weren't searched in that way. The ground state wasn't run with spin–orbit coupling, since such a run can't be started from chosen orbitals here."]}, "run_times": {"relaxation_and_ground_state": ["The learned potential PET-OMat, first guess at the structure, which DFT may not use (15 atoms): 8 s on 4 vCPUs (Intel Xeon).", "r²SCAN+rVV10 single point, 26 runs: from 2.5 min (15 atoms, 3×3×3 k-mesh, light settings) to 68 min (15 atoms, 96 k-points, spin-polarised) on 4 vCPUs (Intel Xeon), summing to 6.2 h.", "r²SCAN+rVV10 single point, 14 runs (spin-polarised): from 49 s (15 atoms, 4×4×4 k-mesh, light settings) to 15 min (30 atoms, 32 k-points, light settings) on 16 vCPUs, summing to 77 min.", "r²SCAN+rVV10 single point, 3 runs (spin-polarised): from 32 min to 52 min (both of those: 30 atoms, 108 k-points) on 32 vCPUs (Intel Xeon), summing to 2.0 h.", "r²SCAN+rVV10 relaxation, 10 runs (spin-polarised): from 4.8 min (15 atoms, 108 k-points, 4 steps) to 23 min (15 atoms, 48 k-points, 7 steps) on 16 vCPUs, summing to 2.2 h.", "r²SCAN+rVV10 relaxation, 2 runs (30 atoms, spin-polarised): 30 min (49 k-points, 5 steps) and 1.7 h (108 k-points, 4 steps) on 32 vCPUs (Intel Xeon).", "r²SCAN+rVV10 single point (15 atoms, 4×4×4 k-mesh, light settings): 22 s on 4 vCPUs (Intel Xeon).", "r²SCAN+rVV10 relaxation, with its SCF unconverged, 3 runs (spin-polarised): from 5.4 min (15 atoms, 48 k-points) to 17 min (30 atoms, 108 k-points) on 16 vCPUs (Intel Xeon), summing to 34 min.", "r²SCAN+rVV10 single point, with its SCF unconverged, 2 runs (spin-polarised): 11 min (30 atoms, 108 k-points) and 16 min (15 atoms, 6×6×6 k-mesh) on 16 vCPUs (Intel Xeon).", "r²SCAN+rVV10 search for the lowest filling of the orbitals, 5 runs (spin-polarised, light settings): from 5.4 min to 30 min (both of those: 15 atoms, 9 k-points) on 4 vCPUs (Intel Xeon), summing to 62 min.", "r²SCAN+rVV10 search for the lowest filling of the orbitals (30 atoms, 4 k-points, spin-polarised, light settings): 8.6 min on 16 vCPUs (Intel Xeon).", "r²SCAN+rVV10 single point with band energies, 2 runs (15 atoms, 80 k-points, spin-polarised): 5.8 min (bands at 67 k-points) and 7.9 min (bands at 155 k-points) on 16 vCPUs (Intel Xeon).", "Together these used 241 vCPU-hours."]}}